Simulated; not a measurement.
{"formula": "V2OF5", "space_group": "P1", "property": "electric field gradients and quadrupole couplings", "method": {"name": "r²SCAN+U (U = 1 eV on V)", "program": "dft", "known_error": "In our tests on 74 crystals, none a known magnet or with a U, 83 quadrupole couplings lay typically 10% from the measured ones, but small ones can be far off, and in four salts with nearly degenerate d orbitals Fe's Mössbauer splittings were mostly 1.6 to 3 times too large."}, "notes": ["The gradients are for atoms at rest. Vzz is the tensor's principal value of largest size. A coupling is the size of eQVzz/h, for the isotope's tabulated quadrupole moment Q (Stone, IAEA, INDC(NDS)-0833, 2021). A site's number counts its element's sites in the structure's order.", "The gradients are those of the magnetic state, whose order, uneven filling of the orbitals or slight distortion can give a site a gradient or an asymmetry that the structure's symmetry forbids. Where it makes a site's atoms differ, the largest is given. An NQR line leaves out the hyperfine field of that order, which would split it.", "The remaining notes are on the crystal's structure and ground state.", "In our tests on five chlorides and bromides, the gap in r²SCAN with a U was up to 1.5 eV too narrow. We have tested no fluoride, whose gap may be several eV too narrow.", "r²SCAN+U can choose the wrong magnetic order, or give one to a crystal that really has none."], "caution": "The crystal's structure or ground state is in some doubt; see the notes after the results.", "structure": {"cell": {"a": 5.105, "b": 5.292, "c": 11.549, "alpha": 99.9, "beta": 102.48, "gamma": 90.26}, "sites": [["V", "1a", 0, 0, 0], ["V", "1a", 0.1305, 0.1648, 0.3324], ["V", "1a", 0.3171, 0.3588, 0.6627], ["V", "1a", 0.479, 0.525, 0.9968], ["V", "1a", 0.649, 0.6924, 0.3313], ["V", "1a", 0.8002, 0.8356, 0.6673], ["O", "1a", 0.1896, 0.7552, 0.0229], ["O", "1a", 0.6312, 0.5897, 0.6895], ["O", "1a", 0.9615, 0.9197, 0.3551], ["F", "1a", 0.005, 0.9521, 0.829], ["F", "1a", 0.1014, 0.644, 0.6275], ["F", "1a", 0.294, 0.4405, 0.8291], ["F", "1a", 0.302, 0.2437, 0.0335], ["F", "1a", 0.3235, 0.4644, 0.2995], ["F", "1a", 0.3374, 0.2698, 0.4962], ["F", "1a", 0.4297, 0.9737, 0.2911], ["F", "1a", 0.5306, 0.0785, 0.7004], ["F", "1a", 0.6237, 0.7873, 0.4957], ["F", "1a", 0.6585, 0.8101, 0.9601], ["F", "1a", 0.6661, 0.6056, 0.1631], ["F", "1a", 0.7725, 0.2988, 0.964], ["F", "1a", 0.8635, 0.411, 0.3683], ["F", "1a", 0.9555, 0.1186, 0.162], ["F", "1a", 0.9899, 0.1318, 0.6294]], "relaxed_in": "r²SCAN+U (U = 1 eV on V)", "starting_structure": "a calculated one from the Materials Project"}, "values": {"sites": {"V1": {"Vzz_1e21_V_per_m2": 0.86, "asymmetry": 0.58, "Vzz_axis": "at 62° to its shortest bond (to O)", "isotope": "51V", "quadrupole_coupling_size_MHz": 1.08, "highest_NQR_line_MHz": 0.223}, "V2": {"Vzz_1e21_V_per_m2": -1.27, "asymmetry": 0.34, "Vzz_axis": "at 13° to its shortest bond (to O)", "isotope": "51V", "quadrupole_coupling_size_MHz": 1.6, "highest_NQR_line_MHz": 0.339}, "V3": {"Vzz_1e21_V_per_m2": -10.7, "asymmetry": 0.19, "Vzz_axis": "at 87° to its shortest bond (to F)", "isotope": "51V", "quadrupole_coupling_size_MHz": 13.4, "highest_NQR_line_MHz": 2.87}, "V4": {"Vzz_1e21_V_per_m2": -10.2, "asymmetry": 0.14, "Vzz_axis": "at 87° to its shortest bond (to F)", "isotope": "51V", "quadrupole_coupling_size_MHz": 12.8, "highest_NQR_line_MHz": 2.75}, "V5": {"Vzz_1e21_V_per_m2": -10.4, "asymmetry": 0.28, "Vzz_axis": "at 84° to its shortest bond (to F)", "isotope": "51V", "quadrupole_coupling_size_MHz": 13.1, "highest_NQR_line_MHz": 2.78}, "V6": {"Vzz_1e21_V_per_m2": -1.21, "asymmetry": 0.49, "Vzz_axis": "at 14° to its shortest bond (to O)", "isotope": "51V", "quadrupole_coupling_size_MHz": 1.53, "highest_NQR_line_MHz": 0.319}, "O1": {"Vzz_1e21_V_per_m2": -0.62, "asymmetry": 0.42, "isotope": "17O", "quadrupole_coupling_size_MHz": 0.381, "highest_NQR_line_MHz": 0.111}, "O2": {"Vzz_1e21_V_per_m2": -0.69, "asymmetry": 0.18, "isotope": "17O", "quadrupole_coupling_size_MHz": 0.429, "highest_NQR_line_MHz": 0.128}, "O3": {"Vzz_1e21_V_per_m2": -0.66, "asymmetry": 0.46, "isotope": "17O", "quadrupole_coupling_size_MHz": 0.406, "highest_NQR_line_MHz": 0.117}, "F1": {"Vzz_1e21_V_per_m2": 11.8, "asymmetry": 0.24}, "F2": {"Vzz_1e21_V_per_m2": 10.5, "asymmetry": 0.3}, "F3": {"Vzz_1e21_V_per_m2": 10.4, "asymmetry": 0.06}, "F4": {"Vzz_1e21_V_per_m2": 11.0, "asymmetry": 0.27}, "F5": {"Vzz_1e21_V_per_m2": 9.65, "asymmetry": 0.08}, "F6": {"Vzz_1e21_V_per_m2": 10.9, "asymmetry": 0.12}, "F7": {"Vzz_1e21_V_per_m2": 10.4, "asymmetry": 0.27}, "F8": {"Vzz_1e21_V_per_m2": 11.2, "asymmetry": 0.28}, "F9": {"Vzz_1e21_V_per_m2": 11.2, "asymmetry": 0.26}, "F10": {"Vzz_1e21_V_per_m2": 10.1, "asymmetry": 0.27}, "F11": {"Vzz_1e21_V_per_m2": 10.4, "asymmetry": 0.09}, "F12": {"Vzz_1e21_V_per_m2": 9.94, "asymmetry": 0.14}, "F13": {"Vzz_1e21_V_per_m2": 11.1, "asymmetry": 0.3}, "F14": {"Vzz_1e21_V_per_m2": 11.8, "asymmetry": 0.24}, "F15": {"Vzz_1e21_V_per_m2": 9.69, "asymmetry": 0.1}}}, "ground_state": {"method": "r²SCAN+U", "program": "dft", "energy_above_hull_meV_per_atom": 6, "magnetic_order": "ferromagnetic"}, "notes_on_the_results": {"notes": ["By Löwdin's projections, V3's d orbitals hold 3.06 electrons, and dxy + dx²−y² − (dxz + dyz)/2 − dz² is −0.70, with z along the axis of Vzz; V4's d orbitals hold 3.05 electrons, and dxy + dx²−y² − (dxz + dyz)/2 − dz² is −0.67, with z along the axis of Vzz; V5's d orbitals hold 3.05 electrons, and dxy + dx²−y² − (dxz + dyz)/2 − dz² is −0.66, with z along the axis of Vzz. These counts move charge from anions to cations, so they compare only between sites with like neighbours, and to about 0.03 electron. A positive imbalance makes Vzz more positive, but uneven p orbitals, which aren't counted, often outweigh it.", "The remaining notes are on the crystal's structure and ground state.", "The crystal lies 6 meV per atom above another structure of this formula, one from the Materials Project in space group P3_2.", "The electrons with a U may settle in several states, and this is the lowest that a search found in this cell."]}, "run_times": {"this_property": ["r²SCAN+U single point with electric field gradients (24 atoms, 168 k-points, spin-polarised): 90 s on 16 vCPUs (AMD EPYC).", "r²SCAN+U single point (24 atoms, 168 k-points, spin-polarised): 3.1 min on 16 vCPUs (Intel Xeon).", "Together these used 73 vCPU-minutes."]}}